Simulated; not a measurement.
{"material": "P4/mcc NbTe₄(100) on C2/c Pd₅B₂(201)", "family": "joints between two conductors", "design": {"substrate": "Pd5B2", "film": "NbTe4", "fit": 1}, "method": "One abrupt interface between two stoichiometric slabs in vacuum, at 0 K, with the film strained to the substrate. Indices are on the axes of each space group's standard setting. Each crystal was relaxed beforehand in r²SCAN+rVV10 in VASP. The learned potential PET-MAD ranked its faces and endings, and with D3 chose the arrangement, and but for magnetic metals and some other magnets set the film's thinning and inner displacements and each slab's far face, which DFT holds as they are. r²SCAN+rVV10 in our DFT code (PAW, 480 eV, dipole correction) relaxed up to 6 Å on each side of the interface, and the same atoms of each slab alone, for up to three pairs of endings. The values are those of the pair with the highest work of separation less the cost of its two cuts, which is the potential's less what the bare slabs gain in DFT.", "check_against_measurements": {"summary": "The works were compared with published values for 30 pairs. The 6 pairs of solid elements, whose values rest on estimated surface energies, were 0.27 J/m² off (root mean square), but the 24 of a metal on a carbide, nitride or boride, mostly measured as liquid drops and then raised by 28% (the median by which the solid metals' calculated surface energies exceed their liquids' measured surface tensions), were 1.3 J/m² too high on average, and their differences hardly beat predicting none (1.15 against 1.26 J/m²). The work functions of 41 faces, nearly all of elements, were 0.31 eV off, and 0.11 eV too low on average. Works between other compounds, and the distance, are unchecked. About a fifth of the library was added after this comparison: most of its magnets, ordered alloys and semimetals, every crystal of over 24 atoms, and those with Pr, Nd or a noble gas.", "properties": {"work of separation": {"bar": "missed, with an error in a change of 1.18 J/m², against a bar of 0.45 and 1.44 for predicting no change", "least_change_taken_as_resolved": "1.45 J/m²"}, "contact potential": {"bar": "missed, with an error in a change of 0.41 eV, against a bar of 0.30 and 0.82 for predicting no change", "least_change_taken_as_resolved": "0.45 eV"}}}, "warnings": ["Nothing tests how far the two crystals would react in time, or whether this interface could be grown. Other faces, endings or oxygen contents can give very different values."], "caution": "Some of these results are doubtful; see the notes after them.", "substrate": {"formula": "Pd5B2", "space_group": "C2/c", "lattice_lengths_A": [12.818, 4.963, 5.477], "face": "(201)", "cells_in_the_ending": 1, "outer_planes_before_relaxing": "Pd, Pd at 0.9 Å, Pd₃B at 1.4 Å, B at 1.6 Å", "on_the_relaxed_bare_face": "each element's outermost atom lies at a depth of 0.0 Å for Pd and 1.0 Å for B", "bare_work_function_eV": 4.69}, "film": {"formula": "NbTe4", "space_group": "P4/mcc", "lattice_lengths_A": [6.55, 6.55, 6.895], "face": "(100)", "cells_in_the_ending": 1, "outer_planes_before_relaxing": "Te₂, Te₂ at 1.2 Å, Nb₂ at 2.1 Å", "on_the_relaxed_bare_face": "each element's outermost atom lies at a depth of 0.0 Å for Te and 2.2 Å for Nb", "note": "The lattice lengths are the unstrained crystal's, and the bare levels the strained film's.", "bare_work_function_eV": 4.88}, "fit": "3 cells of NbTe₄(100) on 3 of Pd₅B₂(201), with [01-1] along [1-1-2], in 133.0 Å² and 186 atoms; the film is strained by +0.7% and −2.5% in the plane and +0.2% along its normal", "values": {"work_of_separation_J_per_m2": 1.57, "shortest_distance_across_A": 2.57, "contact_potential_eV": 0.19}, "standard_errors": {}, "definitions": {"work_of_separation_J_per_m2": "The energy to part the interface into two relaxed slabs, with the film still strained.", "shortest_distance_across_A": "The shortest distance between an atom of the substrate and one of the film.", "contact_potential_eV": "The film's work function less the substrate's, on the bare faces that join."}, "search": ["the learned potential PET-MAD, with D3's dispersion, relaxed 30 placings of 3 pairs of endings, and has a work of separation of 1.61 J/m² for this one", "Pd₅B₂ ends, before relaxing and in one cell of its face, in Pd, Pd at 0.9 Å, Pd₃B at 1.4 Å, B at 1.6 Å", "NbTe₄ ends, before relaxing and in one cell of its face, in Te₂, Te₂ at 1.2 Å, Nb₂ at 2.1 Å"], "other_endings": ["in the same DFT with Pd₅B₂ ending in Pd, Pd₃B at 0.5 Å, B at 0.8 Å, Pd at 1.1 Å, which ranks 0.11 J/m² behind: contact potential +0.00 eV and work of separation 1.38 J/m², with a bare work function of 4.88 eV for Pd₅B₂ and Te–B nearest across (its joined cell's furthest atom, of Te, moved 0.82 Å)", "in the same DFT with Pd₅B₂ ending in Pd₃B, B at 0.4 Å, Pd at 0.8 Å, Pd at 1.6 Å, which ranks 0.28 J/m² behind: contact potential +0.08 eV and work of separation 1.28 J/m², with a bare work function of 4.81 eV for Pd₅B₂ and Te–B nearest across (its joined cell's furthest atom, of B, moved 0.66 Å)"], "bonding": "shortest distance across 2.57 Å (Te–Pd, the film's atom first); contacts within 1.17 times their covalent radii and 0.7 Å of both atoms' shortest: Te–Pd 17.3 per nm² at 2.57–3.23 Å, Nb–Pd 1.5 per nm² at 3.02–3.25 Å", "structure": {"cell_A": [[2.481, 8.933, 0.0], [-14.888, 0.0, 0.0], [0.0, 0.0, 36.0]], "symbols": "B Pd Pd Pd B Pd Pd B Pd Pd Pd B Pd Pd B Pd Pd Pd B Pd Pd B Pd Pd Pd B Pd Pd B Pd Pd Pd B Pd Pd B Pd Pd Pd B Pd Pd B Pd Pd Pd B Pd Pd B Pd Pd Pd B Pd Pd B Pd Pd Pd B Pd Pd B Pd Pd Pd B Pd Pd B Pd Pd Pd B Pd Pd B Pd Pd Pd B Pd Pd B Pd Pd Pd B Pd Pd B Pd Pd Pd B Pd Pd B Pd Pd Pd B Pd Pd B Pd Pd Pd B Pd Pd B Pd Pd Pd B Pd Pd B Pd Pd Pd B Pd Pd Te Te Te Te Nb Nb Te Te Te Te Te Te Te Te Nb Nb Te Te Te Te Te Te Te Te Nb Nb Te Te Te Te Te Te Te Te Nb Nb Te Te Te Te Te Te Te Te Nb Nb Te Te Te Te Te Te Te Te Nb Nb Te Te Te Te", "substrate_atoms": 126, "positions_from_the_learned_potential_A": [[-13.56, 0.14, 6.78], [-7.89, 5.45, 6.55], [-7.25, 1.71, 6.64], [-10.48, 7.06, 6.52], [-8.57, 3.56, 7.02], [-8.02, 8.36, 6.95], [-9.64, 1.93, 7.73], [-8.95, 6.7, 7.96], [-7.26, 3.62, 8.58], [-10.22, 8.68, 8.63], [-9.83, 4.84, 8.3], [-6.5, 1.65, 8.75], [-7.1, 6.49, 9.04], [-5.38, 0.13, 9.89], [-10.95, 4.97, 10.2], [-7.75, 1.67, 10.47], [-9.59, 6.68, 10.4], [-10.21, 2.97, 10.4], [-10.94, 8.58, 10.71], [-7.89, 4.53, 11.05], [-6.97, 7.05, 11.82], [-8.89, 2.96, 12.1], [-9.55, 8.62, 12.33], [-10.27, 4.79, 12.38], [-9.58, 0.97, 12.39], [-8.92, 6.57, 12.54], [-6.99, 2.56, 13.0], [-7.85, 5.16, 13.84], [-5.93, 1.01, 14.12], [-10.26, 6.72, 14.24], [-9.57, 2.88, 14.25], [-7.75, 7.95, 14.34], [-10.89, 4.78, 14.64], [-7.83, 0.72, 14.99], [-6.94, 3.3, 15.82], [-11.44, 8.08, 15.98], [-9.4, 4.73, 16.21], [-5.23, 0.93, 16.32], [-7.0, 6.16, 16.52], [-8.97, 2.66, 16.24], [-9.5, 7.67, 16.65], [-8.01, 1.76, 17.79], [-8.6, 0.14, 6.78], [-2.93, 5.45, 6.55], [-2.28, 1.71, 6.64], [-5.52, 7.06, 6.52], [-3.61, 3.56, 7.02], [-3.06, 8.36, 6.95], [-4.68, 1.93, 7.73], [-3.98, 6.7, 7.96], [-2.3, 3.62, 8.58], [-5.26, 8.68, 8.63], [-4.87, 4.84, 8.3], [-1.53, 1.65, 8.75], [-2.14, 6.49, 9.04], [-0.41, 0.13, 9.89], [-5.99, 4.97, 10.2], [-2.79, 1.67, 10.47], [-4.63, 6.68, 10.4], [-5.25, 2.97, 10.4], [-5.98, 8.58, 10.71], [-2.93, 4.53, 11.05], [-2.03, 7.06, 11.83], [-3.98, 2.98, 12.13], [-4.62, 8.6, 12.37], [-5.31, 4.79, 12.39], [-4.64, 0.99, 12.41], [-3.97, 6.58, 12.57], [-2.07, 2.57, 12.96], [-2.91, 5.16, 13.88], [-0.98, 1.05, 14.11], [-5.29, 6.66, 14.32], [-4.62, 2.89, 14.32], [-2.79, 7.95, 14.36], [-5.88, 4.72, 14.64], [-2.89, 0.72, 14.9], [-1.98, 3.31, 15.82], [-6.41, 8.06, 15.98], [-4.51, 4.63, 16.42], [-0.25, 0.99, 16.26], [-2.03, 6.15, 16.43], [-3.92, 2.59, 16.31], [-4.56, 7.52, 16.72], [-2.84, 1.44, 17.64], [-3.64, 0.14, 6.78], [-12.85, 5.45, 6.55], [-12.21, 1.71, 6.64], [-0.56, 7.06, 6.52], [-13.53, 3.56, 7.02], [1.9, 8.36, 6.95], [0.29, 1.93, 7.73], [0.98, 6.7, 7.96], [-12.23, 3.62, 8.58], [-0.29, 8.68, 8.63], [0.1, 4.84, 8.3], [-11.46, 1.65, 8.75], [-12.06, 6.49, 9.04], [-10.34, 0.13, 9.89], [-1.03, 4.97, 10.2], [-12.71, 1.67, 10.47], [0.33, 6.68, 10.4], [-0.29, 2.97, 10.4], [-1.02, 8.58, 10.71], [-12.85, 4.53, 11.05], [-11.94, 7.05, 11.84], [-13.86, 2.95, 12.09], [0.34, 8.6, 12.35], [-0.36, 4.83, 12.38], [-14.56, 0.96, 12.39], [1.0, 6.57, 12.54], [-11.96, 2.56, 12.97], [-12.84, 5.14, 13.87], [-10.89, 1.01, 14.08], [-0.28, 6.69, 14.33], [0.3, 2.92, 14.2], [2.14, 7.97, 14.37], [-0.94, 4.77, 14.66], [-12.8, 0.74, 14.93], [-11.75, 3.24, 15.86], [-1.32, 8.03, 15.88], [0.5, 4.62, 16.32], [-10.2, 0.92, 16.28], [-11.93, 6.12, 16.42], [-13.67, 2.53, 15.98], [0.57, 7.74, 16.79], [-13.41, 2.55, 18.02], [-5.2, 0.8, 29.48], [-2.18, 6.15, 29.47], [-1.78, 2.49, 28.39], [-5.59, 4.46, 28.39], [-2.45, 7.94, 27.25], [-0.79, 4.96, 27.26], [-3.87, 1.53, 26.38], [-3.51, 5.42, 26.38], [-0.87, 2.98, 25.14], [-6.51, 3.97, 25.14], [-4.95, 0.97, 23.02], [-2.48, 5.98, 23.04], [-1.86, 2.48, 21.88], [-5.53, 4.49, 21.77], [-2.4, 7.89, 20.93], [-0.84, 4.95, 20.89], [-3.87, 1.49, 20.02], [-3.51, 5.46, 19.81], [-0.99, 3.22, 18.44], [-6.55, 3.94, 18.49], [-8.5, 6.75, 29.48], [-7.97, 3.17, 29.47], [-5.09, 8.45, 28.39], [-11.38, 1.48, 28.39], [-8.24, 4.96, 27.25], [-6.58, 1.99, 27.26], [-7.18, 7.48, 26.38], [-9.3, 2.44, 26.38], [-4.18, 8.93, 25.14], [-12.3, 1.0, 25.14], [-8.2, 6.93, 22.97], [-8.25, 3.02, 22.98], [-5.15, 8.42, 21.76], [-11.47, 1.53, 21.78], [-8.18, 4.97, 20.82], [-6.61, 2.03, 20.83], [-7.1, 7.38, 19.78], [-9.3, 2.53, 19.94], [-6.19, 0.03, 18.66], [-11.78, 0.6, 18.42], [0.59, 3.77, 29.48], [-13.76, 0.19, 29.47], [-10.88, 5.47, 28.39], [0.2, 7.43, 28.39], [-14.03, 1.99, 27.25], [-9.89, 7.94, 27.26], [-12.97, 4.5, 26.38], [2.28, 8.4, 26.38], [-9.97, 5.95, 25.14], [-0.72, 6.95, 25.14], [0.86, 3.99, 23.04], [-14.03, 0.02, 22.95], [-10.87, 5.48, 21.76], [0.3, 7.44, 21.75], [-14.16, 2.1, 20.91], [-9.83, 7.94, 20.81], [-13.04, 4.49, 19.81], [-12.45, 8.56, 19.73], [-9.93, 5.92, 18.58], [-0.9, 6.82, 18.73]], "relaxed_positions_A": [[-13.56, 0.14, 6.78], [-7.89, 5.45, 6.55], [-7.25, 1.71, 6.64], [-10.48, 7.06, 6.52], [-8.57, 3.56, 7.02], [-8.02, 8.36, 6.95], [-9.64, 1.93, 7.73], [-8.95, 6.7, 7.96], [-7.26, 3.62, 8.58], [-10.22, 8.68, 8.63], [-9.83, 4.84, 8.3], [-6.5, 1.65, 8.75], [-7.1, 6.49, 9.04], [-5.38, 0.13, 9.89], [-10.95, 4.97, 10.2], [-7.75, 1.67, 10.47], [-9.59, 6.68, 10.4], [-10.21, 2.97, 10.4], [-10.94, 8.58, 10.71], [-7.89, 4.53, 11.05], [-6.98, 7.06, 11.82], [-8.89, 2.97, 12.1], [-9.54, 8.62, 12.32], [-10.27, 4.79, 12.37], [-9.57, 0.97, 12.39], [-8.92, 6.59, 12.55], [-6.97, 2.57, 12.97], [-7.85, 5.14, 13.8], [-5.94, 1.05, 14.13], [-10.31, 6.72, 14.21], [-9.58, 2.87, 14.26], [-7.79, 7.97, 14.36], [-10.86, 4.73, 14.56], [-7.85, 0.7, 14.94], [-6.94, 3.28, 15.8], [-11.39, 8.05, 15.91], [-9.42, 4.73, 16.19], [-5.25, 0.95, 16.35], [-6.99, 6.11, 16.44], [-8.93, 2.67, 16.24], [-9.48, 7.61, 16.64], [-7.98, 1.82, 17.85], [-8.6, 0.14, 6.78], [-2.93, 5.45, 6.55], [-2.28, 1.71, 6.64], [-5.52, 7.06, 6.52], [-3.61, 3.56, 7.02], [-3.06, 8.36, 6.95], [-4.68, 1.93, 7.73], [-3.98, 6.7, 7.96], [-2.3, 3.62, 8.58], [-5.26, 8.68, 8.63], [-4.87, 4.84, 8.3], [-1.53, 1.65, 8.75], [-2.14, 6.49, 9.04], [-0.41, 0.13, 9.89], [-5.99, 4.97, 10.2], [-2.79, 1.67, 10.47], [-4.63, 6.68, 10.4], [-5.25, 2.97, 10.4], [-5.98, 8.58, 10.71], [-2.93, 4.53, 11.05], [-2.04, 7.06, 11.84], [-3.97, 2.99, 12.12], [-4.6, 8.62, 12.35], [-5.3, 4.8, 12.39], [-4.62, 0.99, 12.42], [-3.97, 6.59, 12.57], [-2.06, 2.58, 12.95], [-2.93, 5.16, 13.89], [-0.98, 1.05, 14.1], [-5.32, 6.71, 14.27], [-4.62, 2.9, 14.32], [-2.82, 7.98, 14.37], [-5.89, 4.76, 14.65], [-2.9, 0.73, 14.9], [-1.96, 3.31, 15.85], [-6.43, 8.06, 15.97], [-4.53, 4.63, 16.41], [-0.23, 1.0, 16.26], [-2.06, 6.16, 16.4], [-3.89, 2.58, 16.28], [-4.59, 7.53, 16.72], [-2.85, 1.42, 17.65], [-3.64, 0.14, 6.78], [-12.85, 5.45, 6.55], [-12.21, 1.71, 6.64], [-0.56, 7.06, 6.52], [-13.53, 3.56, 7.02], [1.9, 8.36, 6.95], [0.29, 1.93, 7.73], [0.98, 6.7, 7.96], [-12.23, 3.62, 8.58], [-0.29, 8.68, 8.63], [0.1, 4.84, 8.3], [-11.46, 1.65, 8.75], [-12.06, 6.49, 9.04], [-10.34, 0.13, 9.89], [-1.03, 4.97, 10.2], [-12.71, 1.67, 10.47], [0.33, 6.68, 10.4], [-0.29, 2.97, 10.4], [-1.02, 8.58, 10.71], [-12.85, 4.53, 11.05], [-11.96, 7.06, 11.83], [-13.86, 2.96, 12.08], [0.36, 8.62, 12.34], [-0.36, 4.83, 12.37], [-14.55, 0.96, 12.4], [1.0, 6.59, 12.56], [-11.96, 2.57, 12.95], [-12.84, 5.13, 13.88], [-10.87, 1.04, 14.07], [-0.32, 6.7, 14.31], [0.31, 2.93, 14.21], [2.11, 7.98, 14.38], [-0.98, 4.76, 14.64], [-12.79, 0.72, 14.9], [-11.76, 3.25, 15.85], [-1.33, 8.04, 15.89], [0.5, 4.67, 16.3], [-10.19, 0.93, 16.33], [-11.94, 6.12, 16.42], [-13.68, 2.56, 16.0], [0.56, 7.74, 16.77], [-13.36, 2.64, 18.04], [-5.18, 0.83, 29.57], [-2.16, 6.18, 29.56], [-1.76, 2.53, 28.48], [-5.57, 4.49, 28.48], [-2.43, 7.98, 27.34], [-0.77, 5.0, 27.35], [-3.85, 1.56, 26.47], [-3.49, 5.46, 26.47], [-0.85, 3.01, 25.23], [-6.49, 4.01, 25.23], [-5.04, 0.94, 22.96], [-2.42, 6.0, 23.12], [-1.96, 2.52, 21.94], [-5.49, 4.56, 21.82], [-2.26, 7.75, 20.92], [-0.85, 4.97, 20.93], [-3.95, 1.5, 20.04], [-3.51, 5.43, 19.87], [-0.98, 3.12, 18.58], [-6.54, 4.06, 18.46], [-8.48, 6.79, 29.57], [-7.95, 3.2, 29.56], [-5.07, 8.48, 28.48], [-11.36, 1.51, 28.48], [-8.22, 5.0, 27.34], [-6.56, 2.02, 27.35], [-7.16, 7.52, 26.47], [-9.28, 2.48, 26.47], [-4.16, 8.97, 25.23], [-12.28, 1.03, 25.23], [-8.17, 6.92, 23.06], [-8.24, 3.08, 23.06], [-5.02, 8.52, 21.71], [-11.61, 1.44, 21.67], [-8.18, 5.0, 20.87], [-6.7, 2.25, 20.81], [-7.08, 7.41, 19.88], [-9.35, 2.56, 19.96], [-6.23, 0.0, 18.71], [-11.87, 0.57, 18.42], [0.61, 3.81, 29.57], [-13.74, 0.23, 29.56], [-10.86, 5.51, 28.48], [0.22, 7.47, 28.48], [-14.01, 2.02, 27.34], [-9.87, 7.98, 27.35], [-12.95, 4.54, 26.47], [2.3, 8.43, 26.47], [-9.95, 5.99, 25.23], [-0.7, 6.99, 25.23], [0.85, 4.0, 23.09], [-13.93, 0.11, 22.91], [-10.88, 5.39, 21.86], [0.41, 7.47, 21.78], [-14.3, 2.25, 20.88], [-9.75, 7.71, 20.82], [-13.03, 4.55, 19.88], [-12.39, 8.53, 19.82], [-9.95, 5.89, 18.6], [-0.85, 6.74, 18.7]], "largest_force_eV_per_A": 0.047}, "notes_on_the_results": {"warnings": ["The joined cell has rearranged, moving an atom of Pd in Pd₅B₂ by 1.5 Å, and another search could end elsewhere."]}, "run_times": ["structure search with the learned potential PET-MAD and D3 (186 atoms): 431 s on 16 vCPUs (AMD EPYC).", "r²SCAN+rVV10 relaxation of a slab in our DFT code, 7 runs (60 to 186 atoms): 117 to 1,920 s each on 16 vCPUs (Intel Xeon).", "r²SCAN+rVV10 single point of a slab in our DFT code, 7 runs (60 to 186 atoms): 79 to 635 s each on 16 vCPUs (Intel Xeon)."]}